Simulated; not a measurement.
{"formula": "La5SbTe5", "space_group": "C2/m", "property": "Mössbauer parameters", "of": {"nucleus": "121Sb"}, "method": {"name": "r²SCAN+rVV10", "program": "dft", "known_error": "In our tests its isomer shifts missed 16 measured ones by 0.5 mm/s on average, and its quadrupole couplings missed 83 measured ones of various elements, three of them Sb's, by 10% in the median."}, "notes": ["The parameters are for atoms at rest. Velocities are for the γ ray of 37.13 keV. The coupling is eQVzz, for the ground level's tabulated quadrupole moment Q of −543 mb (Stone, IAEA, INDC(NDS)-0833, 2021).", "The isomer shift is against InSb, from the density at the nucleus by a straight line that is fitted to the measured shifts of 16 sites. In our tests that line put InSb itself at +0.47 mm/s, and not at zero. How well it ranks similar crystals hasn't been tested.", "Spin–orbit coupling is left out, which can move the gradients at and beside Sb and Te. In our tests it moved some heavy elements' by next to nothing, and Bi's in Bi₂Se₃ by over half."], "values": {"sites": {"Sb": {"isomer_shift_mm_per_s": 1.18, "quadrupole_coupling_mm_per_s": -0.95, "Vzz_1e21_V_per_m2": 2.16, "asymmetry": 0.32, "Vzz_axis": "along b (towards a neighbouring La)"}}}, "structure": {"cell": {"a": 14.442, "b": 6.462, "c": 9.118, "beta": 108.35}, "sites": [["La", "2a", 0, 0, 0], ["La", "4i", 0.3365, 0, 0.667], ["La", "4i", 0.3375, 0, 0.1703], ["Sb", "2b", 0, 0.5, 0], ["Te", "2d", 0, 0.5, 0.5], ["Te", "4i", 0.1654, 0, 0.3359], ["Te", "4i", 0.167, 0, 0.8315]], "relaxed_in": "r²SCAN+rVV10", "starting_structure": "a calculated one from the Alexandria database"}, "ground_state": {"method": "r²SCAN+rVV10", "program": "dft", "energy_above_hull_meV_per_atom": 29, "magnetic_order": "none"}, "notes_on_the_results": {"notes": ["By Löwdin's projections, Sb's valence shell holds 1.52 s and 3.90 p electrons, of which the p orbital along the axis of Vzz holds 1.29 electrons, and the two across it 1.30 each on average. These counts move charge from anions to cations, so they compare only between sites with like neighbours, and to about 0.03 electron. In our tests an imbalance of under 0.2 electron followed the gradient poorly. In a few test crystals an s electron was worth about −19 mm/s of shift, and a p electron +1."]}, "run_times": {"this_property": ["r²SCAN+rVV10 single point with electric field gradients, 2 runs (11 atoms): 21 s (240 k-points) and 31 s (480 k-points) on 16 vCPUs (AMD EPYC).", "r²SCAN+rVV10 single point (11 atoms, 240 k-points): 35 s on 16 vCPUs (AMD EPYC).", "Together these used 23 vCPU-minutes."]}}